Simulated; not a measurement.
{"formula": "Cs2OsO3", "space_group": "P6_3/mmc", "property": "Mössbauer parameters", "of": {"nucleus": "189Os"}, "method": {"name": "r²SCAN+rVV10", "program": "dft", "known_error": "These runs use the DFT code's usual PAW data, as the ground state did."}, "notes": ["The parameters are for atoms at rest. Velocities are for the γ ray of 36.2 keV. The coupling is eQVzz, for the ground level's tabulated quadrupole moment Q of +860 mb (Stone, IAEA, INDC(NDS)-0833, 2021).", "The hyperfine field rests on the calculated magnetic order, leaves out its orbital and dipolar parts, which can be as large, and isn't given as a value. It has hardly been tested at this nucleus, and may be several times off.", "The isomer shift is against a source of ¹⁸⁹Ir, from the density at the nucleus by a straight line that is fitted to the measured shifts of 5 sites. So few sites, none of them in an alloy, make the known error itself unsure, and three of them are complex ions, which we calculated in salts of our own choice. We haven't compared this nucleus's calculated couplings with measured ones.", "Spin–orbit coupling is left out, which can move the gradients at and beside Os. In our tests it moved some heavy elements' by next to nothing, and Bi's in Bi₂Se₃ by over half.", "The gradients are those of the magnetic state, whose order, uneven filling of the orbitals or slight distortion can give a site a gradient or an asymmetry that the structure's symmetry forbids.", "The gradient at Os depends on how its open d shell is filled, which spin–orbit coupling, left out here, can change. In our tests on four salts of Fe with nearly degenerate d orbitals, the splittings were mostly 1.6 to 3 times too large.", "The remaining notes are on the crystal's structure and ground state.", "Without a U, the gap in r²SCAN+rVV10 of a compound with moments on an open d shell can be several times too narrow.", "With spin–orbit coupling a gap in r²SCAN+rVV10 is usually too narrow, so it needn't be nearer the real one than the gap without.", "The magnetic orders were compared without spin–orbit coupling, which is strong on Os, and can change which is lowest.", "r²SCAN+rVV10 can choose the wrong magnetic order, or give one to a crystal that really has none."], "structure": {"cell": {"a": 6.766, "c": 8.226}, "sites": [["Cs", "2a", 0, 0, 0], ["Cs", "2c", "1/3", "2/3", 0.25], ["Os", "2d", "1/3", "2/3", 0.75], ["O", "6h", 0.8183, 0.6366, 0.25]], "relaxed_in": "r²SCAN+rVV10", "starting_structure": "a calculated one from the Alexandria database"}, "values": {"sites": {"Os": {"isomer_shift_mm_per_s": -2.7, "quadrupole_coupling_mm_per_s": 5.54, "Vzz_1e21_V_per_m2": 7.78, "asymmetry": 0, "Vzz_axis": "along c", "contact_hyperfine_field_T": null}}}, "ground_state": {"method": "r²SCAN+rVV10", "program": "dft", "energy_above_hull_meV_per_atom": 67, "magnetic_order": "antiferromagnetic"}, "notes_on_the_results": {"notes": ["At Os the calculation gives a contact hyperfine field of size 10.4 T.", "By Löwdin's projections in the DFT code, Os's d orbitals hold 6.04 electrons, and dxy + dx²−y² − (dxz + dyz)/2 − dz² is −1.05, with z along the axis of Vzz. These counts move charge from anions to cations, so they compare only between sites with like neighbours, and to about 0.03 electron. A positive imbalance makes Vzz more positive, but uneven p orbitals, which aren't counted, often outweigh it."]}, "run_times": {"this_property": ["r²SCAN+rVV10 single point with electric field gradients (12 atoms, 180 k-points, spin-polarised): 79 s on 4 vCPUs (Intel Xeon).", "r²SCAN+rVV10 single point (12 atoms, 180 k-points, spin-polarised): 16 s on 16 vCPUs (AMD EPYC).", "Together these used 9.5 vCPU-minutes."]}}